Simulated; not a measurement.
{"material": "amorphous Al₇₉Nb₂₁ oxide", "nominal_atomic_percent": {"Al": 29.15, "Nb": 7.75, "O": 63.1}, "how_its_cells_were_made": "The learned potential PET-MAD-S 1.6 cooled 6 melts of about 103 atoms (starting temperature 2800 to 3400 K) at 61 to 74 K/ps, with its pressure corrected to DFT's, to 45% of their starting temperature, and then to 300 K in a few ps. VASP, in r²SCAN+rVV10 without spin, then relaxed each glass's atoms and volume at 0 K. Springs kept the hot anions from pairing. So fast a quench leaves more disorder than a real glass has, and the composition may really crystallise or unmix.", "cell": "Number 6 of 6. One cell's values scatter about the glass's.", "atoms_in_the_cell": {"Al": 30, "Nb": 8, "O": 65}, "structure": {"method": "A learned potential's quench, last relaxed in r²SCAN+rVV10 by our DFT code.", "cubic_cell_side_angstrom": 10.545, "positions_angstrom": {"Al": [[3.99, 0.91, 10.34], [7.1, 5.46, 2.49], [4.53, 5.11, 7.85], [8.75, 3.02, 3.18], [1.1, 1.85, 0.12], [0.7, 8.07, 6.83], [2.79, 3.54, 9.02], [6.4, 10.02, 3.38], [1.16, 9.49, 10.03], [4.67, 4.4, 1.09], [10.07, 4.22, 9.2], [6.66, 0.89, 8.24], [9.7, 5.8, 3.76], [8.47, 6.58, 6.0], [5.45, 7.56, 6.49], [6.88, 8.62, 9.01], [7.37, 5.5, 8.81], [4.14, 9.19, 8.96], [3.8, 6.39, 10.19], [1.5, 6.16, 8.63], [3.92, 7.94, 3.74], [4.95, 5.04, 4.81], [2.02, 5.67, 5.17], [9.6, 7.58, 8.89], [9.65, 1.49, 9.01], [3.37, 2.55, 5.8], [7.77, 9.43, 6.13], [5.59, 7.81, 1.14], [4.28, 1.83, 2.71], [6.12, 1.71, 5.15]], "Nb": [[8.54, 3.4, 6.26], [1.34, 6.55, 1.74], [1.88, 0.03, 2.61], [7.26, 2.82, 0.3], [3.21, 10.12, 5.87], [1.73, 3.4, 3.13], [8.55, 8.36, 1.37], [0.08, 0.53, 5.84]], "O": [[7.48, 9.89, 7.87], [5.43, 8.23, 8.1], [10.24, 5.98, 9.17], [8.18, 2.17, 1.74], [9.55, 7.64, 7.07], [4.5, 1.0, 5.95], [5.71, 5.32, 9.09], [2.84, 10.04, 9.84], [4.71, 6.18, 1.24], [5.48, 2.25, 0.13], [3.02, 9.62, 3.87], [7.13, 7.78, 6.13], [2.25, 3.89, 5.05], [1.28, 9.36, 5.86], [9.55, 8.7, 10.33], [1.43, 6.47, 6.63], [10.12, 0.55, 7.61], [7.86, 7.17, 9.03], [4.47, 8.48, 5.38], [5.17, 0.24, 9.07], [1.47, 1.84, 1.79], [1.96, 6.69, 10.49], [0.88, 8.22, 8.65], [6.23, 5.66, 3.91], [9.37, 4.86, 5.33], [6.72, 10.38, 5.09], [2.86, 1.79, 3.81], [0.54, 0.3, 3.76], [3.3, 6.27, 8.44], [9.27, 9.91, 5.45], [1.59, 4.65, 1.64], [3.23, 9.3, 7.46], [5.74, 1.16, 3.34], [7.64, 2.75, 4.55], [3.75, 0.63, 1.54], [2.07, 1.23, 6.21], [7.26, 6.95, 1.58], [3.71, 3.55, 7.5], [8.18, 4.31, 9.87], [7.85, 5.18, 7.13], [7.86, 1.48, 9.46], [8.69, 4.75, 2.73], [2.66, 2.05, 9.85], [7.97, 9.66, 2.52], [9.4, 3.08, 7.95], [6.86, 8.89, 0.22], [5.16, 5.82, 6.41], [0.27, 0.47, 9.99], [3.56, 6.18, 4.45], [3.87, 3.5, 2.34], [2.66, 7.47, 2.52], [6.41, 4.24, 1.41], [1.21, 9.39, 1.32], [4.92, 3.28, 5.06], [6.92, 2.04, 6.87], [9.92, 2.27, 5.61], [8.91, 7.16, 4.39], [5.34, 8.63, 2.76], [10.03, 7.07, 1.94], [1.3, 4.33, 8.68], [10.29, 2.82, 10.23], [10.51, 3.09, 3.36], [0.93, 5.74, 3.77], [4.43, 8.07, 10.35], [3.63, 4.51, 10.23]]}}, "density": {"method": "The volume that VASP's r²SCAN+rVV10 gave after the learned potential's quench.", "known_error": "It was 4% from the measured density (root mean square) in 45 oxide glasses and dense films.", "g_per_cm3": 3.67}, "thermal_conductivity": {"method": "Calculated by the harmonic theory of Allen and Feldman, in r²SCAN+rVV10 without spin, by our plane-wave PAW DFT code. That relaxed the cell's atoms again at its volume, to 0.003 eV/Å, and found its force constants by perturbation theory, at 500 eV and Γ. They were interpolated to 4×4×4 wavevectors, with the long-ranged forces of the Born charges. A mode's diffusivity sums its couplings to the others by the heat flux, and we gave that sum's delta function a Gaussian's standard deviation of 1.4 meV, which is four spacings of the lower half of the modes. The modes have Bose–Einstein statistics, and the structure is frozen at every temperature. Anharmonicity, the long free paths of sound waves, any electrons' heat and a film's interfaces are left out.", "known_error": "It usually reads low, and it failed its check on films. For about 55 bulk oxide glasses at room temperature, it gave a median 0.8 of the measured value, and 0.65 to 1.1 for eight in ten. About a quarter of those were measured as diffusivities, which we multiplied by our own heat capacities. For 19 oxide and nitride films the median was 0.8 too, but that range was 0.5 to 1.6, and it predicted the changes between one laboratory's films no better than assuming none. In–Zn and In–Ga–Zn oxides read 0.45 to 0.75, and no oxide of Hf or Zr could be checked. Other temperatures are nearly unchecked, and the cold values can be much lower still, as Si₃N₄'s was at 100 K.", "at_300_k_w_per_m_k": 1.23, "along_x_y_and_z_at_300_k_w_per_m_k": [1.31, 1.18, 1.19], "by_temperature_w_per_m_k": {"100 K": 0.501, "150 K": 0.767, "200 K": 0.969, "250 K": 1.12, "300 K": 1.23, "400 K": 1.37, "500 K": 1.45, "600 K": 1.5}}, "dielectric_response": {"method": "Perturbation theory in r²SCAN+rVV10 by our DFT code, on a shifted 2×2×2 mesh, with the ions' part from the harmonic modes at Γ. One soft mode can dominate that part in a cell.", "known_error": "These weren't themselves checked against measurements. In 356 oxide cells both constants were a median 2% above those of a method in VASP, whose static constant erred by about 25% against measured oxides. That one was 1.6 to 1.8 times too high for five of nine films with much La or Zr, and only 0.4 to 0.6 of the four highest measured constants, those of Nb₂O₅, SrTa₂O₆, LaLuO₃ and a bismuth borate.", "electronic_dielectric_constant": 3.36, "static_dielectric_constant": 11.6, "mean_born_charges_e": {"Al": 2.94, "Nb": 5.26, "O": -2.01}}, "run_times": ["r²SCAN+rVV10 relaxation, perturbation theory with a field and Allen–Feldman sums in our DFT code (103 atoms): 426 s on 16 vCPUs (AMD EPYC)."]}